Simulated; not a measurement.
{"formula": "ScHfCoSi2", "space_group": "C2/m", "property": "plasma frequency and Fermi velocity", "method": {"name": "r²SCAN", "program": "The DFT code and BoltzTraP2 26.3.1", "known_error": "In our tests on 28 metals, its plasma frequencies missed the measured ones by 13% in the median and were mostly too high, most of all in the magnets Fe and FeSn, at 1.7 and 2.6 times the measured."}, "notes": ["BoltzTraP2 interpolated the bands from 404 irreducible k-points. The sums over the Fermi surface are at 300 K, without spin–orbit coupling. The plasma frequency is Drude's, unscreened. All electrons are taken to have one mean free path λ, which isn't calculated. Correlations that make electrons heavier are left out.", "These are the figures of the magnetic order that is given, and can change much with that order.", "The remaining notes are on the crystal's structure and ground state.", "r²SCAN puts the magnetic metals Cr, Fe and Co too low in energy beside many of their compounds, so one that has been made can seem unstable, most of all where that element is among its competing phases.", "r²SCAN can give a metal moments that are too large, or that the real one lacks, and can choose the wrong order."], "caution": "The crystal's structure or ground state is in some doubt; see the notes after the results.", "structure": {"cell": {"a": 9.734, "b": 3.902, "c": 9.353, "beta": 118.64}, "sites": [["Sc", "4i", 0.0022, 0, 0.1739], ["Hf", "4i", 0.1852, 0, 0.5993], ["Co", "4i", 0.2757, 0, 0.1285], ["Si", "4i", 0.3533, 0, 0.9304], ["Si", "4i", 0.4869, 0, 0.6246]], "relaxed_in": "r²SCAN", "starting_structure": "a guess, made by putting other elements into a known structure and scaling its cell"}, "values": {"plasma_frequency_eV": 2.58, "rms_fermi_velocity_1e5_m_per_s": 3.19, "resistivity_times_mean_free_path_1e-16_ohm_m2": 25.4, "lowest_plasma_frequency_eV": 1.93, "highest_plasma_frequency_eV": 3.1, "resistivity_times_mean_free_path_along_best_axis_1e-16_ohm_m2": 18.7, "resistivity_times_mean_free_path_along_worst_axis_1e-16_ohm_m2": 38.9, "spin_polarisation_of_current_percent": 19}, "ground_state": {"method": "r²SCAN", "program": "dft", "energy_above_hull_meV_per_atom": 3, "magnetic_order": "ferromagnetic", "kind_of_order_is_decided_in_this_method": false}, "notes_on_the_results": {"notes": ["The plasma frequency is 3.10 eV at 11° from a, 2.59 along b and 1.93 at 11° from the normal to the ab plane, with a root mean square of 2.58.", "The resistivity times λ is 18.7 × 10⁻¹⁶ Ω m² at 9° from a, 25.6 along b and 38.9 at 9° from the normal to the ab plane, with a harmonic mean of 25.4.", "The mean plasma frequency is 1.99 eV for the majority spin and 1.65 eV for the minority spin, which add in squares. In these sums the two spins have 0.24 and 0.16 states per eV and atom, with root-mean-square velocities of 3.17 and 3.22 × 10⁵ m/s. With one relaxation time, the current's spin polarisation is 19%, in favour of the majority spin.", "The remaining notes are on the crystal's structure and ground state.", "The magnetic order is undecided, since the lowest states are too close to rank with confidence."]}, "run_times": {"this_property": ["r²SCAN single point with band energies, 3 runs (10 atoms, 960 k-points, spin-polarised): from 38 s (bands at 134 k-points) to 53 s (bands at 404 k-points) on 16 vCPUs (AMD EPYC), summing to 2.3 min.", "BoltzTraP2, band interpolation and Boltzmann transport, 2 runs (10 atoms, 12 bands): 4 s (134 irreducible k-points) and 5 s (404 irreducible k-points) on 4 vCPUs (AMD EPYC).", "Together these used 38 vCPU-minutes."]}}